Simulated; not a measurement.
{"formula": "InBi", "space_group": "P4/nmm", "property": "Raman spectrum", "method": {"name": "harmonic modes at Γ, from force constants by displacements in r²SCAN+rVV10", "program": "The DFT code, with our own scripts for the modes and their symmetries", "known_error": "In our tests on 8 metals, half of 23 measured Raman lines were met within 2.1%, but three were 13 to 15% off."}, "notes": ["Only a few kinds of bond are examined in naming a mode's motion, so it may also stretch others.", "The lines' areas aren't calculated.", "The k-points can move a metal's low modes far: in our tests a denser mesh raised one by half in one metal, and made a large imaginary one real in another.", "The vibrations are calculated without spin–orbit coupling, which can shift them with such heavy atoms.", "The remaining notes are on the crystal's structure and ground state.", "A real form can lie above another if it is made at high pressure or temperature. DFT can also misrank two forms, as r²SCAN puts rutile above anatase, and hcp Co above bcc."], "caution": "Some of these results are doubtful; see the notes after them.", "structure": {"origin_choice": 2, "cell": {"a": 4.863, "c": 5.157}, "sites": [["In", "2a", 0.75, 0.25, 0], ["Bi", "2c", 0.25, 0.25, 0.3667]], "relaxed_in": "r²SCAN+rVV10", "starting_structure": "a measured one from the Crystallography Open Database"}, "values": {"lines_allowed_by_symmetry": 4, "strongest_line_cm-1": null, "strongest_line_percent_of_area": null, "strongest_line_efficiency_1e-9_per_cm_per_sr": null, "total_efficiency_1e-9_per_cm_per_sr": null, "lines": [{"frequency_cm-1": 42, "symmetry": "Eg", "kinetic_energy_and_motion": "Bi 79%, In 21%"}, {"frequency_cm-1": 77, "symmetry": "A1g", "kinetic_energy_and_motion": "Bi 100%"}, {"frequency_cm-1": 86, "symmetry": "B1g", "kinetic_energy_and_motion": "In 100%"}, {"frequency_cm-1": 116, "symmetry": "Eg", "kinetic_energy_and_motion": "In 79%, Bi 21%; stretches In–Bi"}], "optical_modes_by_where_symmetry_allows_them": {"Raman": "A1g + B1g + 2Eg", "infrared": "A2u + Eu"}}, "ground_state": {"method": "r²SCAN+rVV10", "program": "dft", "energy_above_hull_meV_per_atom": 12, "magnetic_order": "none"}, "notes_on_the_results": {"notes": ["In r²SCAN+rVV10 the crystal has no gap, so any laser would be in resonance.", "A separate calculation of its harmonic spectrum, by frozen waves, found no imaginary mode at its own wavevectors.", "The remaining notes are on the crystal's structure and ground state.", "Its cell's c ends 8% longer than in the measured structure from which it began, which is beyond the usual error.", "The crystal lies 12 meV per atom above another structure of this formula, one from the Materials Project in space group F-43m.", "Spin–orbit coupling takes the ground state's density of states at the Fermi level from 0.23 to 0.16 per eV per atom."]}, "run_times": {"this_property": ["r²SCAN+rVV10 finite-difference Γ-point phonons with their ground state (4 atoms, 1,694 k-points): 54 s on 16 vCPUs (AMD EPYC)."]}}